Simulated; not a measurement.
{"formula": "Ti4GeSb7", "space_group": "Pm", "property": "Mössbauer parameters", "of": {"nucleus": "121Sb"}, "method": {"name": "r²SCAN", "program": "dft", "known_error": "In our tests its isomer shifts missed 16 measured ones by 0.5 mm/s on average, and its quadrupole couplings missed 83 measured ones of various elements, three of them Sb's, by 10% in the median."}, "notes": ["The parameters are for atoms at rest. Velocities are for the γ ray of 37.13 keV. The coupling is eQVzz, for the ground level's tabulated quadrupole moment Q of −543 mb (Stone, IAEA, INDC(NDS)-0833, 2021). A site's number counts its element's sites in the structure's order.", "The isomer shift is against InSb, from the density at the nucleus by a straight line that is fitted to the measured shifts of 16 sites. In our tests that line put InSb itself at +0.47 mm/s, and not at zero. How well it ranks similar crystals hasn't been tested.", "Spin–orbit coupling is left out, which can move the gradients at and beside Sb. In our tests it moved some heavy elements' by next to nothing, and Bi's in Bi₂Se₃ by over half."], "structure": {"cell": {"a": 7.161, "b": 3.849, "c": 9.22, "beta": 90.55}, "sites": [["Ti", "1a", 0, 0, 0], ["Ti", "1a", 0.4944, 0, 0.1723], ["Ti", "1b", 0.4886, 0.5, 0.6662], ["Ti", "1b", 0.9874, 0.5, 0.4885], ["Ge", "1a", 0.1017, 0, 0.2848], ["Sb", "1a", 0.1848, 0, 0.6753], ["Sb", "1a", 0.6054, 0, 0.8796], ["Sb", "1a", 0.6786, 0, 0.4756], ["Sb", "1b", 0.3007, 0.5, 0.9885], ["Sb", "1b", 0.3584, 0.5, 0.3718], ["Sb", "1b", 0.8146, 0.5, 0.1902], ["Sb", "1b", 0.8818, 0.5, 0.7846]], "relaxed_in": "r²SCAN", "starting_structure": "a guess, made by putting other elements into another crystal's structure, and relaxing or resizing it with learned potentials"}, "values": {"sites": {"Sb1": {"isomer_shift_mm_per_s": -0.26, "quadrupole_coupling_mm_per_s": -7.54, "Vzz_1e21_V_per_m2": 17.2, "asymmetry": 0.22, "Vzz_axis": "at 61° to its shortest bond (to Ti)"}, "Sb2": {"isomer_shift_mm_per_s": -0.56, "quadrupole_coupling_mm_per_s": 11.96, "Vzz_1e21_V_per_m2": -27.3, "asymmetry": 0.3, "Vzz_axis": "at 35° to its shortest bond (to Ti)"}, "Sb3": {"isomer_shift_mm_per_s": -0.13, "quadrupole_coupling_mm_per_s": -3.01, "Vzz_1e21_V_per_m2": 6.86, "asymmetry": 0.33, "Vzz_axis": "at 54° to its shortest bond (to Ti)"}, "Sb4": {"isomer_shift_mm_per_s": -0.2, "quadrupole_coupling_mm_per_s": -7.93, "Vzz_1e21_V_per_m2": 18.1, "asymmetry": 0.11, "Vzz_axis": "at 61° to its shortest bond (to Ti)"}, "Sb5": {"isomer_shift_mm_per_s": 0.0, "quadrupole_coupling_mm_per_s": 8.96, "Vzz_1e21_V_per_m2": -20.4, "asymmetry": 0.25, "Vzz_axis": "at 89° to its shortest bond (to Ge)"}, "Sb6": {"isomer_shift_mm_per_s": 0.08, "quadrupole_coupling_mm_per_s": 2.5, "Vzz_1e21_V_per_m2": -5.7, "asymmetry": 0.5, "Vzz_axis": "at 42° to its shortest bond (to Ti)"}, "Sb7": {"isomer_shift_mm_per_s": -0.61, "quadrupole_coupling_mm_per_s": 11.86, "Vzz_1e21_V_per_m2": -27.0, "asymmetry": 0.31, "Vzz_axis": "at 35° to its shortest bond (to Ti)"}}, "mean_isomer_shift_mm_per_s": -0.24}, "ground_state": {"method": "r²SCAN", "program": "dft", "energy_above_hull_meV_per_atom": 51, "magnetic_order": "none"}, "notes_on_the_results": {"notes": ["By Löwdin's projections, Sb2's valence shell holds 1.65 s and 3.39 p electrons, of which the p orbital along the axis of Vzz holds 1.33 electrons, and the two across it 1.03 each on average; Sb5's valence shell holds 1.60 s and 3.38 p electrons, of which the p orbital along the axis of Vzz holds 1.29 electrons, and the two across it 1.04 each on average; Sb7's valence shell holds 1.65 s and 3.39 p electrons, of which the p orbital along the axis of Vzz holds 1.33 electrons, and the two across it 1.03 each on average. These counts move charge from anions to cations, so they compare only between sites with like neighbours, and to about 0.03 electron. In our tests such counts followed large changes of a gradient, but not always those of about 10%. In a few test crystals an s electron was worth about −19 mm/s of shift, and a p electron +1."]}, "run_times": {"this_property": ["r²SCAN single point with electric field gradients, 2 runs (12 atoms): 29 s (360 k-points) and 61 s (720 k-points) on 16 vCPUs.", "r²SCAN single point (12 atoms, 360 k-points): 39 s on 16 vCPUs (AMD EPYC).", "Together these used 34 vCPU-minutes."]}}